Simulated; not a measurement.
{"formula": "C10H13CuN3O6", "space_group": "P-1", "property": "effective masses", "method": {"name": "r²SCAN+rVV10 without spin–orbit coupling or phonons, as the bare bands' conductivity masses, averaged over each edge's carriers at 300 K", "program": "The DFT code and BoltzTraP2 26.3.1"}, "notes": ["A carrier's mass is the harmonic mean over directions.", "The distance to the next band is the least at one k-point, among the states within 0.1 eV of the edge.", "The moments are held in their order, which a real crystal may have lost at 300 K. Another order, even of nearly the same energy, can halve or double a heavy mass.", "Values are capped at 50 mₑ. A heavier mass is only rough, and the interpolation's noise can make it far too light.", "Coordinates of k are in the reciprocal axes of the conventional cell.", "The remaining notes are on the crystal's structure and ground state.", "r²SCAN binds monovalent Cu in oxides too weakly against divalent Cu and the metal, by about 0.1 eV for each Cu atom in our test against measurement. So it makes Cu₂O unstable against CuO and Cu, though the real one is stable.", "Without a U, the gap in r²SCAN+rVV10 of a compound with moments on an open d shell can be several times too narrow.", "r²SCAN+rVV10 can choose the wrong magnetic order, or give one to a crystal that really has none."], "caution": "Some of these results are doubtful; see the notes after them.", "values": {"electron_mass_mₑ": "over 50", "electron_masses_by_direction_mₑ": {"at 6° from [110]": "over 50", "at 4° from [1−10]": "over 50", "normal to the ab plane": "over 50"}, "electron_density_of_states_mass_mₑ": 18, "effective_density_of_conduction_states_at_300_K_per_cm3": 1.9e+21, "conduction_bottom_at": "zone-boundary point k = (0, 0, 0.5)", "distance_to_the_next_conduction_band_of_its_spin_eV": 0.78, "hole_mass_mₑ": "over 50", "hole_masses_by_direction_mₑ": {"at 14° from the normal to the bc plane": 23, "at 13° from b": "over 50", "normal to the ab plane": "over 50"}, "hole_density_of_states_mass_mₑ": 12, "effective_density_of_valence_states_at_300_K_per_cm3": 1e+21, "valence_top_at": "zone-boundary point k = (0.5, 0, 0)", "distance_to_the_next_valence_band_of_its_spin_eV": 0.09}, "structure": {"cell": {"a": 5.461, "b": 6.534, "c": 17.027, "alpha": 91.86, "beta": 95.13, "gamma": 106.22}, "sites": [["N", "2i", 0.1253, 0.305, 0.0524], ["N", "2i", 0.1304, 0.7723, 0.6046], ["N", "2i", 0.3841, 0.9463, 0.2124], ["H", "2i", 0.0276, 0.4598, 0.6416], ["H", "2i", 0.0345, 0.8773, 0.5844], ["H", "2i", 0.0941, 0.8366, 0.2838], ["H", "2i", 0.2352, 0.33, 0.8266], ["H", "2i", 0.2363, 0.4588, 0.4014], ["H", "2i", 0.1878, 0.7528, 0.4834], ["H", "2i", 0.249, 0.5444, 0.5389], ["H", "2i", 0.293, 0.3791, 0.1569], ["H", "2i", 0.3707, 0.3705, 0.9648], ["H", "2i", 0.3392, 0.8809, 0.0145], ["H", "2i", 0.3555, 0.2479, 0.6041], ["H", "2i", 0.3504, 0.9561, 0.8679], ["H", "2i", 0.4634, 0.3661, 0.6881], ["Cu", "2i", 0.3759, 0.9227, 0.6959], ["C", "2i", 0.0247, 0.7677, 0.0843], ["C", "2i", 0.041, 0.2497, 0.8383], ["C", "2i", 0.0552, 0.4059, 0.3637], ["C", "2i", 0.0974, 0.3399, 0.2811], ["C", "2i", 0.1421, 0.8414, 0.2235], ["C", "2i", 0.1754, 0.3097, 0.9801], ["C", "2i", 0.2665, 0.7155, 0.5406], ["C", "2i", 0.2802, 0.8684, 0.0736], ["C", "2i", 0.4491, 0.1679, 0.4465], ["C", "2i", 0.4523, 0.9572, 0.1381], ["O", "2i", 0.0867, 0.8002, 0.7575], ["O", "2i", 0.3034, 0.4298, 0.2542], ["O", "2i", 0.3121, 0.1818, 0.5002], ["O", "2i", 0.3451, 0.3798, 0.1025], ["O", "2i", 0.3241, 0.2509, 0.6598], ["O", "2i", 0.362, 0.0664, 0.3801]], "relaxed_in": "r²SCAN+rVV10", "starting_structure": "a measured one from the Crystallography Open Database"}, "ground_state": {"method": "r²SCAN+rVV10", "program": "dft", "energy_above_hull_meV_per_atom": 239, "magnetic_order": "antiferromagnetic", "kind_of_order_is_decided_in_this_method": false}, "notes_on_the_results": {"notes": ["Electrons, whose edge lies at the zone-boundary point k = (0, 0, 0.5): 56 mₑ at 6° from [110], 370 at 4° from [1−10] and over 100000 normal to the ab plane, with a harmonic mean of 150. Their density-of-states mass, with all bands and valleys, is 17.8 mₑ. At the edge's own wavevector, the next band of its spin lies 0.78 eV higher. Among the states within 0.1 eV of the edge, that vertical distance is no smaller.", "Holes, whose edge lies at the zone-boundary point k = (0.5, 0, 0): 22.6 mₑ at 14° from the normal to the bc plane, 67 at 13° from b and 21000 normal to the ab plane, with a harmonic mean of 51. Their density-of-states mass, with all bands and valleys, is 12.0 mₑ. At the edge's own wavevector, the next band of its spin lies 0.20 eV lower. Among the states within 0.1 eV of the edge, that vertical distance falls to about 0.09 eV.", "HSE06 puts the valence top at zone-boundary point k = (−0.5, 0.5, 0.5), so the holes' masses may differ from these.", "The gap of these bands, 1.85 eV, is well under HSE06's, 3.59, but HSE06 can overstate the gaps of such compounds, so either may be the nearer.", "The remaining notes are on the crystal's structure and ground state.", "The magnetic order is undecided, since the lowest states are too close to rank with confidence."], "on_the_method": {"known_error": "We have no test on magnets or on crystals of molecules or on bands as narrow as its electrons' and holes', whose masses depend strongly on the functional, and whose real carriers often hop as small polarons."}}, "run_times": {"this_property": ["r²SCAN+rVV10 single point with band energies, 4 runs (66 atoms, 70 k-points, spin-polarised): from 78 s (bands at 50 k-points) to 10 min (bands at 320 k-points) on 16 vCPUs, summing to 19 min.", "BoltzTraP2, band interpolation and Boltzmann transport (66 atoms, 10 bands, 50 irreducible k-points): 2 s on 4 vCPUs (AMD EPYC).", "Together these used 5.0 vCPU-hours."]}}